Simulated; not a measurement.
{"film": "amorphous In–Ga–Zn oxide (In:Ga:Zn = 1:1:2)", "defect": "one added H", "method": "Plane-wave PAW DFT in VASP 6.6.1, with the potentials In_d, Ga_d_GW, Zn, O and H, at 450 eV, in a periodic amorphous cell of about 72 metal atoms, made self-consistent at the one k-point (¼, ¼, ¼). Each run begins with a rough one in PBEsol, which in a charged cell gives a BRMIX warning, as it starts from neutral atoms. Every run is a single point at a structure that r²SCAN relaxed in our DFT code, in a cell that a learned potential had quenched. A defect's structure is a minimum from a search about one site. It needn't be the lowest there, nor its charge the stable one. The cell has one defect for about 100 O, and a uniform background cancels any charge. Its O are matched to the perfect film's by the least movement, which also names any vacant site, and a distance from the defect is from the nearest of that site and its H. r²SCAN and LAK are meta-GGAs, and HSE06 is a screened hybrid. A quadrupole coupling, as NMR sees it, is C_Q = eQV_zz/h, where V_zz is the largest principal value in size of the electric field gradient at the nucleus, with the atoms at rest and no spin. η is that tensor's asymmetry, from 0 to 1, and near 1 the sign of C_Q means little. Q is 2.85783 for ²H, −25.58 for ¹⁷O, 772 for ¹¹⁵In, 107 for ⁷¹Ga and 122 for ⁶⁷Zn, in mb (Pyykkö, Mol. Phys. 116, 1328, 2018), the last good to 8%. The cores are frozen, so their polarisation is left out. The atoms described are any H, any hydroxyl's O, the nearest metal to any H on metal and, where electrons are trapped, the nearby metal or pair of metals whose spheres gain most s electrons in r²SCAN. Beside an H, those must also match the metals that hold the electrons in our DFT code. If that leaves no O or no metal, the most changed one is added, which is that within 4 Å whose 1s level the defect moves most, up or down. In, Ga and Zn count as bonded to O within 2.65, 2.35 and 2.5 Å, and to H within 2.45, 2.2 and 2.25, and H to O within 1.3.", "film's_making": "The film is modelled by 8 cubic, periodic and stoichiometric cells of 162 atoms, with no surface and no hydrogen of their own. A learned potential cooled each from a melt, at 30 K/ps from 1,900 to 700 K, at no pressure. Most compositions were cooled more slowly, but those like this one then tend to crystallise. r²SCAN relaxed the cells to zero pressure, though a cube keeps a shear stress of about 1 GPa, and aged them: it put a vacancy (neutral, and +2) or a proton at each O, or a hydride beside each metal atom, relaxed, undid that and relaxed again, and kept any form that was over 0.04 eV lower with no O–O or metal–metal bond. A wider search can still find lower ones. A sputtered or ALD film isn't made so, and its structure may differ.", "known_errors": "Against PySCF's r²SCAN with all electrons in 11 small molecules, the gradients at In, Ga and Zn were on average 10 to 12% too small with the usual potentials, and 2 to 4% with semicore ones, which free the next s and p shells. With either they were about 4% too small at O, and 3% too large at H. In four cells of amorphous InGaZnO₄, semicore potentials raised In's by 10%, Ga's by 9% and Zn's by 4%. No value here is corrected for that. In five defects' cells with the usual potentials, a cutoff of 600 eV or four k-points moved an element's in r²SCAN by under 1% on average. No larger cell was tried, and no second code has repeated a film.", "lab_check": "Against seven measured couplings of Zn, Ga and O in crystalline oxides and hydroxides, r²SCAN's median miss was 20%, which misses our bar of 15%, LAK's 20% and HSE06's 18%. r²SCAN's were 20 to 26% too small at three Ga, 43% at the one Zn, and up to 17% too large at three O. With semicore potentials, which we tried afterwards, its median miss was 18%. We found none at In or H, or in a film.", "series": "Quadrupole couplings: added H atoms in amorphous In–Ga–Zn oxide (In:Ga:Zn = 1:1:2)", "cell": {"name": "cell 2, site 115", "atoms_with_no_defect": "In18 Ga18 Zn36 O90", "side_Å": 12.79, "film's_density_g/cm³": 5.67}, "charge": "−1", "hydrogen_is": "a hydroxyl", "atoms_within_4_Å_of_the_defect_or_described_below,_by_their_numbers_in_this_cell,_xyz_in_Å": "H 162: 0.00 0.00 0.00; O 90: -0.49 0.26 -0.81; O 112: 0.97 0.28 1.59; In 13: -0.82 2.34 -0.51; O 120: 0.85 -2.22 -1.09; In 10: 0.46 -0.69 -2.51; In 14: 2.49 1.16 0.15; Zn 44: 0.77 -1.50 2.27; Ga 22: -0.10 1.38 2.62; O 115: -0.69 -2.56 1.44; O 123: 1.26 2.67 -0.71; Ga 18: -0.61 -3.07 -0.40; O 82: -0.94 2.59 1.55; Zn 42: -2.41 -1.71 1.44; O 140: -2.32 -2.37 -0.58; O 143: -1.49 0.28 3.19; O 91: -2.96 0.37 -2.28; O 76: 2.39 -2.38 1.65; Zn 49: 2.38 -3.12 -0.37", "about_this_form": ["Its H is bonded as at charge +1, and metals nearby trap the two further electrons. Except in Ga-rich films with no In, such forms nearly always lie over their site's form at +1 in HSE06, even with the Fermi level at the conduction edge.", "The film doesn't go back once this defect is undone, so its changes include a lasting rearrangement."], "nuclei": [{"nucleus": "²H of atom 162", "is": "a hydroxyl's H", "neighbours_(and_how_many_O_each_metal_has)": "nearest O at 0.981 and 1.88 Å; its O has In at 2.12 Å (5 O), In at 2.17 Å (5 O)", "C_Q_MHz": {"r²SCAN": 0.244, "LAK": 0.243, "HSE06": 0.245}, "η": {"r²SCAN": 0.06, "LAK": 0.06, "HSE06": 0.05}}, {"nucleus": "¹⁷O of atom 90", "is": "a hydroxyl's O", "neighbours_(and_how_many_O_each_metal_has)": "In at 2.12 Å (5 O), In at 2.17 Å (5 O); H at 0.981 Å", "from_the_defect_Å": 0.98, "in_the_perfect_film": "Zn at 1.93 Å (4 O), In at 2.05 Å (5 O), In at 2.17 Å (5 O)", "moved_from_there_Å": 0.2, "in_the_perfect_film_in_r²SCAN": {"C_Q_MHz": 6.29, "η": 0.15}, "C_Q_MHz": {"r²SCAN": 6.12, "LAK": 6.02, "HSE06": 6.27}, "η": {"r²SCAN": 0.69, "LAK": 0.81, "HSE06": 0.65}}, {"nucleus": "¹¹⁵In of atom 14", "is": "a metal with a share of the trapped electrons", "neighbours": "O at 2.13, 2.13 and 2.26 Å; nearest metal Zn at 2.71 Å", "from_the_defect_Å": 2.75, "in_the_perfect_film": "O at 2.06, 2.10, 2.12, 2.28, 2.38 and 2.49 Å; nearest metal Zn at 2.93 Å", "moved_from_there_Å": 0.44, "s_electrons_gained_in_r²SCAN": 0.21, "in_the_perfect_film_in_r²SCAN": {"C_Q_MHz": 390, "η": 0.67}, "C_Q_MHz": {"r²SCAN": -411, "LAK": -420, "HSE06": -438}, "η": {"r²SCAN": 0.55, "LAK": 0.53, "HSE06": 0.53}}], "other_atoms_within_4_Å": {"columns": "the atom (and its neighbours), its distance from the defect in Å, C_Q in MHz in the perfect film in r²SCAN, the same here in r²SCAN, LAK and HSE06, and η here in r²SCAN", "rows": ["O 112 (InGaZn, was InGaZn2) 1.88 4.15 3.58 3.33 3.72 0.25", "In 13 (5 O) 2.53 121 174 173 183 0.78", "O 120 (InGaZn) 2.62 5.20 5.74 5.29 5.95 0.23", "In 10 (5 O) 2.64 -108 -126 -124 -134 0.61", "Zn 44 (4 O) 2.82 22.8 14.7 15.0 15.1 0.93", "Ga 22 (4 O) 2.97 -12.4 -8.4 -8.3 -8.9 0.27", "O 115 (InGaZn2) 3.02 2.15 -1.18 -1.12 -1.25 0.47", "O 123 (In2Zn, was In2Zn2) 3.03 3.80 -2.05 -1.87 -2.17 0.94", "Ga 18 (4 O) 3.15 23.7 22.5 22.5 23.4 0.15", "O 82 (InGaZn) 3.16 4.74 4.89 4.56 5.09 0.56", "Zn 42 (4 O) 3.29 17.9 42.9 43.7 -43.8 0.96", "O 140 (InGaZn2) 3.37 -2.53 3.38 3.16 3.56 0.41", "O 143 (In2Ga) 3.53 4.31 3.99 3.64 4.28 0.51", "O 91 (InGaZn) 3.76 4.06 4.33 4.14 4.44 0.63", "O 76 (GaZn3, was In2Zn2) 3.76 -2.88 -2.61 -2.57 -2.70 0.52", "Zn 49 (4 O) 3.94 -19.3 27.7 28.3 28.4 0.36"]}, "run_times": ["r²SCAN ground state, with core levels and field gradients, in VASP, 2 runs (162 to 163 atoms): 608 to 836 s each on 16 vCPUs (AMD EPYC, Intel Xeon).", "LAK ground state, with core levels and field gradients, in VASP (163 atoms): 891 s on 16 vCPUs (AMD EPYC).", "HSE06 ground state, with core levels and field gradients, in VASP (163 atoms): 2,999 s on 16 vCPUs (AMD EPYC)."]}